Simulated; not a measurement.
{"material": "amorphous SiO₂/largely crystalline HfO₂ with an oxide layer of 75% Sc and 25% La", "family": "dipole layers between amorphous silica and largely crystalline hafnia", "design": {"dopant": "La", "codopant": "Sc", "share": 75}, "added_cations_1e14_per_cm2": {"La": 1.81, "Sc": 5.44}, "method": "Learned potentials made this structure. NEP89 quenched the two films, and PET-MAD relaxed them, and then, with every mass set to 25 u, melted the middle of the stack at 5000 K, held it at 3200 K for 4.5 ps, cooled it to 1400 K in 9 ps and then to 100 K, and relaxed it. r²SCAN at 500 eV (PAW, Γ point, dipole correction) then relaxed it for up to 12 steps, towards 0.12 eV/Å. Atoms tagged 0 stayed where the potentials put them, and those tagged 2 moved as one body. The undoped stacks' and crystalline oxides' values were calculated beforehand in the DFT code, with the same PAW files. A threshold shift is the vacuum step of a blank, which is the same stack with a layer of HfO₂, less this stack's.", "check_against_measurements": "This method missed its check: for six elements, differences between mean shifts were 0.32 V off, where 0.25 was allowed and predicting no change gives 0.44. That supports a large change's direction, and not its size. The other quantities are unchecked. Measured with Sc alone, in other stacks: −0.05 V for a whole film of its oxide, with fixed charge taken out (Adachi et al., ECS Transactions 11(4), 157, 2007).", "limits": "There is no silicon channel, gate metal or fixed charge, and the layer was put at the interface by hand. The potentials have no explicit long-range electrostatics. PET-MAD's energies favour large dipoles more than r²SCAN's do, so it probably exaggerates differences between layers. The slab's free faces can set its gap. The melt's height is fixed by an assumed volume for each oxide, which the added thickness mostly repeats.", "note": "This is one small glass. Its step scatters from glass to glass by 0.6 to 1.2 V, depending on the layer, so only the mean of many is a prediction. A state's shares are as the DFT code divides it among the atoms, and another division would give other shares.", "zero_of_the_shifts": "The blank only adds HfO₂ to HfO₂, which should shift nothing, yet its vacuum step lies 0.26 ± 0.05 V from that of the stack with no layer, for an unknown cause. So the zero of these shifts is unsure by about that much, and those from the blank were mostly more negative than the measured ones.", "threshold_shift_of_all_cells_V": {"mean": -0.344, "standard_error": 0.061, "cells": 128, "mean_from_the_stack_with_no_layer": -0.079}, "r2SCAN": {"vacuum_step_hafnia_less_silica_eV": -0.428, "slab_gap_eV": 3.751, "highest_filled_state_shares": {"O": 0.94, "Si": 0.0, "Hf": 0.04, "La": 0.01, "Sc": 0.0}, "lowest_empty_state_shares": {"O": 0.31, "Si": 0.0, "Hf": 0.22, "La": 0.04, "Sc": 0.42}, "threshold_shift_V": -1.199, "largest_force_left_eV_per_angstrom": 0.079, "dopants": {"La": {"effective_coordination_number": 5.0, "oxygen_bond_angstrom": 2.428, "share_of_its_oxygens_on_Si": 0.27, "share_of_its_oxygens_on_Hf": 0.82}, "Sc": {"effective_coordination_number": 4.62, "oxygen_bond_angstrom": 2.06, "share_of_its_oxygens_on_Si": 0.5, "share_of_its_oxygens_on_Hf": 0.62}}, "Si_O_Si_bridges": 40, "oxygens_on_one_Si": 16, "O_O_bonds": 0}, "structure_from_the_learned_potentials": {"cell_angstrom": [10.5, 10.5, 29.0], "elements": "O O O Si O Si Si Si O O O O O O Si O Si Si O O O O O O Si O Si O O Si Si Si O Si O O O Si Si O O O O O O O O Si O O O Si O Si O O O O O O Si O Si O Si O Si O Si O Si O O O O O O O Hf O O O O O O Hf Hf Hf O Hf O Hf O O Hf O O O O O O O O O O Hf O O Hf O O O O Hf O Hf Hf O O O O Hf O Hf O O Hf O O O Hf Hf O O Hf Hf Hf Hf O Hf Hf O O Hf La Sc Sc O O La Sc Sc O O O O O O O O O Sc Sc O", "tags": "10100011111111100111100011000101010111110011101110101110000000100111000011211211212212221111122212121121122211221111222221211221111121222221222111111111111111111111", "positions_angstrom": [[7.142, 8.002, 13.82], [4.009, 0.845, 5.746], [3.348, 2.203, 12.741], [4.506, 9.771, 5.861], [3.148, 3.468, 6.214], [2.521, 4.906, 6.81], [3.462, 4.933, 9.761], [8.764, 4.822, 9.797], [8.133, 0.906, 10.443], [8.156, 5.825, 12.651], [9.645, 2.192, 15.827], [5.487, 9.67, 15.269], [6.314, 7.263, 11.479], [10.357, 6.422, 14.984], [7.965, 2.168, 9.456], [4.399, 2.02, 8.106], [7.486, 9.611, 6.053], [4.745, 2.219, 9.638], [5.503, 0.598, 12.899], [4.386, 0.999, 10.64], [2.084, 7.721, 14.626], [7.993, 0.663, 5.911], [10.472, 0.589, 6.296], [8.596, 8.468, 5.638], [7.745, 9.796, 10.58], [4.642, 7.173, 16.557], [9.773, 7.464, 6.194], [3.448, 8.718, 5.15], [9.188, 4.302, 8.324], [3.981, 0.797, 12.212], [3.411, 1.947, 6.809], [0.748, 7.205, 13.849], [0.634, 7.739, 5.305], [2.804, 2.504, 14.261], [2.069, 1.305, 7.467], [3.05, 10.095, 12.679], [7.626, 0.594, 14.408], [0.83, 6.345, 10.909], [6.833, 6.688, 12.927], [7.396, 5.657, 9.688], [2.666, 6.396, 6.102], [0.243, 10.16, 8.691], [8.825, 8.829, 9.861], [3.763, 3.399, 10.139], [2.109, 5.515, 10.396], [9.349, 5.873, 6.121], [6.274, 9.67, 9.857], [5.997, 0.451, 14.433], [0.732, 7.811, 10.174], [8.902, 1.745, 8.19], [6.366, 2.473, 9.47], [9.834, 4.478, 6.835], [4.762, 5.638, 10.356], [10.406, 1.788, 14.48], [9.979, 5.565, 10.498], [1.863, 9.152, 6.99], [10.144, 7.732, 7.771], [6.03, 9.548, 5.28], [9.42, 3.087, 6.03], [0.948, 4.583, 6.984], [9.185, 1.55, 6.589], [3.348, 5.159, 8.167], [6.069, 6.506, 10.077], [7.209, 9.273, 7.615], [2.166, 7.961, 5.876], [8.528, 3.34, 10.458], [10.265, 8.638, 9.137], [5.359, 4.288, 16.87], [1.078, 0.036, 7.352], [4.611, 9.432, 7.459], [5.838, 8.989, 8.414], [5.655, 7.423, 8.802], [3.722, 5.578, 19.056], [3.614, 1.651, 18.127], [1.696, 4.357, 23.798], [5.497, 3.422, 19.643], [0.012, 8.499, 13.295], [4.135, 0.848, 23.847], [4.404, 0.408, 16.802], [2.052, 3.836, 18.593], [1.731, 2.611, 21.841], [4.678, 9.545, 18.29], [1.695, 0.857, 23.794], [6.948, 7.852, 23.798], [0.62, 0.72, 20.078], [5.573, 4.352, 22.324], [0.324, 4.354, 22.322], [8.241, 6.1, 23.422], [6.504, 0.707, 17.665], [7.175, 2.307, 19.736], [0.43, 7.743, 20.226], [1.696, 6.074, 19.326], [0.219, 0.222, 14.399], [4.138, 4.35, 23.848], [5.572, 0.85, 22.325], [9.385, 0.853, 23.85], [8.104, 4.132, 20.186], [1.733, 9.602, 21.84], [5.678, 0.765, 20.262], [9.388, 4.352, 23.848], [9.461, 2.266, 13.202], [1.194, 2.798, 14.274], [9.704, 2.605, 22.032], [7.452, 3.715, 15.6], [7.774, 6.207, 16.073], [8.239, 9.6, 23.423], [9.709, 9.605, 22.034], [4.456, 2.6, 22.035], [9.84, 9.453, 19.612], [1.103, 6.542, 17.463], [6.983, 6.103, 21.839], [9.707, 6.103, 22.029], [5.494, 8.179, 20.269], [5.616, 3.955, 14.653], [8.259, 8.23, 19.877], [6.536, 7.842, 15.818], [8.238, 2.602, 23.425], [4.457, 9.599, 22.032], [6.984, 9.597, 21.841], [6.947, 4.354, 23.795], [1.697, 7.851, 23.792], [7.331, 4.766, 17.465], [1.734, 6.099, 21.836], [4.937, 7.234, 18.615], [6.719, 8.277, 17.747], [4.458, 6.1, 22.032], [0.322, 0.856, 22.325], [8.334, 0.452, 19.618], [2.79, 9.588, 16.404], [0.351, 4.608, 20.251], [6.683, 9.7, 19.28], [4.096, 3.665, 18.317], [9.389, 7.85, 23.844], [8.013, 2.943, 17.981], [0.324, 7.851, 22.32], [5.576, 7.85, 22.325], [2.988, 6.099, 23.42], [2.987, 2.602, 23.423], [4.137, 7.849, 23.848], [8.296, 6.068, 20.074], [2.989, 9.599, 23.422], [6.981, 2.601, 21.842], [6.944, 0.851, 23.795], [9.641, 7.255, 16.821], [3.1, 10.025, 19.812], [7.726, 1.632, 12.5], [7.716, 1.775, 16.378], [5.589, 1.717, 15.397], [9.067, 5.878, 18.212], [9.088, 4.524, 14.116], [2.071, 9.865, 14.416], [8.849, 9.319, 13.935], [3.623, 3.764, 14.796], [7.912, 9.854, 12.163], [5.809, 5.824, 13.894], [6.653, 3.127, 13.139], [0.953, 6.25, 12.534], [2.869, 7.856, 18.894], [3.037, 1.134, 15.11], [6.532, 5.932, 18.957], [10.219, 8.914, 17.805], [2.671, 7.668, 16.625], [0.902, 2.799, 19.699], [8.531, 8.673, 15.792]]}, "structure_after_r2SCAN": {"cell_angstrom": [10.5, 10.5, 29.0], "elements": "O O O Si O Si Si Si O O O O O O Si O Si Si O O O O O O Si O Si O O Si Si Si O Si O O O Si Si O O O O O O O O Si O O O Si O Si O O O O O O Si O Si O Si O Si O Si O Si O O O O O O O Hf O O O O O O Hf Hf Hf O Hf O Hf O O Hf O O O O O O O O O O Hf O O Hf O O O O Hf O Hf Hf O O O O Hf O Hf O O Hf O O O Hf Hf O O Hf Hf Hf Hf O Hf Hf O O Hf La Sc Sc O O La Sc Sc O O O O O O O O O Sc Sc O", "tags": "10100011111111100111100011000101010111110011101110101110000000100111000011211211212212221111122212121121122211221111222221211221111121222221222111111111111111111111", "positions_angstrom": [[7.171, 8.062, 13.818], [4.009, 0.845, 5.746], [3.384, 2.257, 12.707], [4.506, 9.771, 5.861], [3.148, 3.468, 6.214], [2.521, 4.906, 6.81], [3.471, 4.953, 9.766], [8.778, 4.833, 9.805], [8.11, 0.92, 10.415], [8.223, 5.891, 12.651], [9.693, 2.271, 15.757], [5.539, 9.772, 15.266], [6.346, 7.284, 11.474], [10.373, 6.493, 14.986], [7.964, 2.188, 9.445], [4.399, 2.02, 8.106], [7.486, 9.611, 6.053], [4.756, 2.248, 9.632], [5.554, 0.701, 12.9], [4.425, 1.028, 10.633], [2.053, 7.841, 14.638], [7.993, 0.663, 5.911], [10.472, 0.589, 6.296], [8.596, 8.468, 5.638], [7.735, 9.814, 10.58], [4.683, 7.273, 16.561], [9.773, 7.464, 6.194], [3.448, 8.718, 5.15], [9.188, 4.302, 8.324], [4.033, 0.85, 12.209], [3.411, 1.947, 6.809], [0.743, 7.282, 13.838], [0.634, 7.739, 5.305], [2.854, 2.584, 14.224], [2.069, 1.305, 7.467], [3.124, 10.137, 12.681], [7.676, 0.685, 14.394], [0.844, 6.368, 10.92], [6.894, 6.741, 12.928], [7.413, 5.671, 9.674], [2.666, 6.396, 6.102], [0.243, 10.16, 8.691], [8.812, 8.843, 9.853], [3.757, 3.413, 10.125], [2.124, 5.546, 10.393], [9.349, 5.873, 6.121], [6.266, 9.678, 9.85], [6.053, 0.55, 14.432], [0.732, 7.826, 10.168], [8.902, 1.745, 8.19], [6.372, 2.523, 9.439], [9.834, 4.478, 6.835], [4.784, 5.64, 10.357], [10.461, 1.835, 14.422], [10.006, 5.566, 10.495], [1.863, 9.152, 6.99], [10.144, 7.732, 7.771], [6.03, 9.548, 5.28], [9.42, 3.087, 6.03], [0.948, 4.583, 6.984], [9.185, 1.55, 6.589], [3.348, 5.159, 8.167], [6.086, 6.517, 10.082], [7.209, 9.273, 7.615], [2.166, 7.961, 5.876], [8.532, 3.349, 10.458], [10.254, 8.644, 9.141], [5.396, 4.394, 16.864], [1.078, 0.036, 7.352], [4.611, 9.432, 7.459], [5.838, 8.989, 8.414], [5.655, 7.423, 8.802], [3.781, 5.674, 19.076], [3.683, 1.751, 18.133], [1.775, 4.484, 23.803], [5.574, 3.521, 19.603], [-0.04, 8.516, 13.22], [4.214, 0.975, 23.853], [4.464, 0.516, 16.8], [2.105, 3.935, 18.595], [1.81, 2.737, 21.846], [4.737, 9.647, 18.278], [1.774, 0.984, 23.799], [7.027, 7.978, 23.804], [0.69, 0.838, 20.086], [5.652, 4.478, 22.33], [0.404, 4.481, 22.327], [8.32, 6.227, 23.427], [6.562, 0.788, 17.636], [7.255, 2.416, 19.749], [0.497, 7.859, 20.22], [1.754, 6.186, 19.328], [0.292, 0.271, 14.371], [4.217, 4.477, 23.854], [5.651, 0.976, 22.331], [9.465, 0.98, 23.855], [8.169, 4.253, 20.174], [1.812, 9.729, 21.845], [5.752, 0.881, 20.264], [9.468, 4.479, 23.853], [9.521, 2.304, 13.145], [1.244, 2.856, 14.228], [9.783, 2.732, 22.037], [7.505, 3.799, 15.636], [7.801, 6.296, 16.1], [8.318, 9.727, 23.429], [9.788, 9.732, 22.04], [4.535, 2.727, 22.04], [9.912, 9.574, 19.604], [1.143, 6.645, 17.471], [7.062, 6.229, 21.844], [9.786, 6.229, 22.034], [5.54, 8.312, 20.264], [5.668, 4.027, 14.673], [8.324, 8.351, 19.872], [6.561, 7.925, 15.818], [8.317, 2.729, 23.43], [4.537, 9.726, 22.037], [7.063, 9.723, 21.846], [7.026, 4.481, 23.8], [1.776, 7.978, 23.797], [7.378, 4.862, 17.502], [1.813, 6.226, 21.841], [4.998, 7.335, 18.62], [6.773, 8.376, 17.737], [4.537, 6.227, 22.037], [0.401, 0.982, 22.33], [8.4, 0.567, 19.593], [2.861, 9.688, 16.402], [0.423, 4.732, 20.259], [6.751, 9.804, 19.27], [4.148, 3.777, 18.315], [9.468, 7.977, 23.85], [8.078, 3.029, 17.986], [0.404, 7.978, 22.325], [5.655, 7.976, 22.33], [3.068, 6.226, 23.426], [3.067, 2.728, 23.428], [4.217, 7.976, 23.854], [8.372, 6.19, 20.083], [3.068, 9.725, 23.428], [7.06, 2.727, 21.847], [7.024, 0.978, 23.8], [9.675, 7.348, 16.827], [3.203, 10.138, 19.822], [7.766, 1.706, 12.478], [7.789, 1.863, 16.383], [5.647, 1.821, 15.39], [9.12, 5.965, 18.215], [9.129, 4.565, 14.148], [2.158, 9.958, 14.43], [8.867, 9.391, 13.925], [3.67, 3.851, 14.745], [7.914, 9.898, 12.156], [5.874, 5.879, 13.894], [6.748, 3.212, 13.17], [0.997, 6.3, 12.542], [2.932, 7.951, 18.868], [3.109, 1.233, 15.094], [6.591, 6.048, 18.979], [10.254, 9.02, 17.797], [2.707, 7.773, 16.647], [0.961, 2.913, 19.713], [8.575, 8.751, 15.779]]}, "run_times": ["melt and quench of 2 cells with the learned potential PET-MAD, 64 runs (164 atoms): 1,986 to 5,424 s each on 4 vCPUs (AMD EPYC, Intel Xeon).", "r²SCAN relaxation, 128 runs (164 atoms): 110 to 802 s each on 16 vCPUs (AMD EPYC, Intel Xeon).", "HSE06 single point, 4 runs (164 atoms): 373 to 626 s each on 16 vCPUs (AMD EPYC, Intel Xeon)."]}